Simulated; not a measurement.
{"formula": "K9InSe7", "space_group": "P2_1/c", "property": "Bader charges", "method": {"name": "r²SCAN+rVV10, with Bader's analysis of the density", "program": "our DFT code", "known_error": "In our tests on over 100 crystals, our DFT code's and VASP's mean charges of an element differed by 0.01 e in the median, and by about 0.3 e at most, in perchlorates, where our DFT code's match a calculation with all the electrons."}, "notes": ["Sites are numbered by element in the order of the structure's list, and are given only where an element's atoms differ by 0.05 e or more.", "A Bader charge is not an oxidation state: in a salt it's usually smaller, and in an alloy it also counts how the atoms share the space.", "Our own script averages the atoms' charges, and gives any maximum of the density on a bond between two like atoms of a non-metal or metalloid to those atoms.", "The remaining notes are on the crystal's structure and ground state.", "The gap in r²SCAN+rVV10 is typically 20 to 30% too narrow, by our tests."], "values": {"mean_charges_e": {"K": 0.79, "In": 1.06, "Se": -1.17}, "charges_of_unlike_sites_e": {"Se1": -1.28, "Se2": -1.25, "Se3": -1.26, "Se4": -1.25, "Se5": -1.47, "Se6": -0.79, "Se7": -0.87}, "mean_basin_volumes_Å3": {"K": 23.0, "In": 20.0, "Se": 46.0}}, "structure": {"cell": {"a": 11.162, "b": 8.146, "c": 24.792, "beta": 102.44}, "sites": [["K", "4e", 0.0143, 0.0793, 0.2717], ["K", "4e", 0.1176, 0.1377, 0.4514], ["K", "4e", 0.1638, 0.0435, 0.0651], ["K", "4e", 0.236, 0.5631, 0.091], ["K", "4e", 0.2663, 0.564, 0.7155], ["K", "4e", 0.2904, 0.0708, 0.7994], ["K", "4e", 0.3565, 0.5854, 0.4577], ["K", "4e", 0.4256, 0.0625, 0.4213], ["K", "4e", 0.4576, 0.2346, 0.667], ["In", "4e", 0.0555, 0.6997, 0.3726], ["Se", "4e", 0.034, 0.1143, 0.8519], ["Se", "4e", 0.0912, 0.7448, 0.9776], ["Se", "4e", 0.1566, 0.1893, 0.679], ["Se", "4e", 0.236, 0.6842, 0.8346], ["Se", "4e", 0.3772, 0.2334, 0.5323], ["Se", "4e", 0.4372, 0.6202, 0.624], ["Se", "4e", 0.4749, 0.667, 0.1956]], "relaxed_in": "r²SCAN+rVV10", "starting_structure": "a calculated one from the Materials Project"}, "ground_state": {"method": "r²SCAN+rVV10", "program": "our DFT code", "energy_above_hull_meV_per_atom": 0, "magnetic_order": "none"}, "run_times": {"this_property": ["Our DFT code, r²SCAN+rVV10 single point with Bader charges (68 atoms, 24 k-points): 2.1 min on 16 vCPUs (Intel Xeon)."]}}